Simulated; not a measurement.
{"series": "on several surfaces: SnMe(NMe₂)₃ binds at X–H and loses NMe₂ as HNMe₂", "what_changes": "the surface", "about": "These values are gathered from the members' own records, and the series may have further members that aren't given here. A pair of members is compared in the methods that have both. The methods disagree on it if two put it in opposite orders, each by more than any stated margin, and it's otherwise too close to tell if one is within that margin. Signs are counted likewise. A percentage is null where the mean size is within the margin. Agreement between methods doesn't show that they're right.", "quantities": [{"quantity": "the barrier from the lowest earlier minimum on the surface to the saddle, in eV", "methods_and_checks": [{"for": ["Si(100)-(2×1), with one H on each dimer atom"], "about": "Plane-wave PAW DFT on slabs in VASP 6.6.1, with no zero-point terms. A learned potential proposed the structures, r²SCAN+rVV10 converged them, and any other method is a single point on those. This sort of step hasn't been checked against measurements. Where 17 of our saddles' energies from the gas were set against experiments, mostly for small molecules on silicon and metals, r²SCAN+rVV10 was off by 0.38 eV on average (70% of their mean size), and too low in 16. On the same structures the error was 0.30 eV (55%) in rev-vdW-DF2, 0.28 eV (51%) in RPBE. These checks, and any counts of repeated searches, are from calculations in our DFT code, another code. On our DFT code's structures for 81 cases, VASP's barriers and energies differed from that code's by a mean 0.016 eV in r²SCAN+rVV10 (1.4% of their mean size), by 0.009 eV or less in HSE06-D3(BJ) and RPBE (under 1%), and by 0.031 eV in rev-vdW-DF2 (3%). In the 38 quickest of 64 cases that were repeated whole, r²SCAN+rVV10's values differed by a median 0.013 eV (1%). But three of those searches ended with another path or site, and had values up to fourfold, or 1.5 eV, apart. RPBE has no dispersion term, so can put a state that dispersion binds, as it does a large adsorbed molecule, far too high. The methods' agreement is therefore also counted without it. A value “on a cluster” is a hybrid's on the slab, corrected to the named method on a cluster that is cut from it, and so isn't independent of that hybrid's."}, {"for": ["amorphous InGaZnO₄ with 6.9 OH per nm²", "hydroxylated α-Al₂O₃(0001), with 15.3 bridging OH per nm²"], "about": "Plane-wave PAW DFT on slabs in VASP 6.6.1, with no zero-point terms. A learned potential proposed the structures, r²SCAN+rVV10 converged them, and any other method is a single point on those. This sort of step missed our check against measurements. Against 4 measured apparent activation energies, of silanes with silica's OH and of water with Al–CH₃, with zero-point terms added, r²SCAN+rVV10 was off by 0.27 eV on average (31% of their mean size), and too low in 2. On the same structures the error was 0.26 eV (30%) in HSE06-D3(BJ), 0.28 eV (33%) in rev-vdW-DF2, 0.48 eV (56%) in RPBE. Of 5 differences over 0.3 eV between those cases, r²SCAN+rVV10 had the right sign in 3, and was off by 0.45 eV (55%) on average. One reference was measured in supercritical CO₂, and one is our slope through two measured rates. No barrier of a metal precursor, or on a nitride, was checked. As a rough test of energies, one molecule's ligand exchanges in r²SCAN+rVV10 released this share of a whole cycle's measured heat, which includes the film's condensation: 72% for Al₂O₃. These checks, and any counts of repeated searches, are from calculations in our DFT code, another code. On our DFT code's structures for 81 cases, VASP's barriers and energies differed from that code's by a mean 0.016 eV in r²SCAN+rVV10 (1.4% of their mean size), by 0.009 eV or less in HSE06-D3(BJ) and RPBE (under 1%), and by 0.031 eV in rev-vdW-DF2 (3%). In the 38 quickest of 64 cases that were repeated whole, r²SCAN+rVV10's values differed by a median 0.013 eV (1%). But three of those searches ended with another path or site, and had values up to fourfold, or 1.5 eV, apart. RPBE has no dispersion term, so can put a state that dispersion binds, as it does a large adsorbed molecule, far too high. The methods' agreement is therefore also counted without it."}, {"for": ["α-cristobalite SiO₂(101) with 4.9 single silanols per nm²", "β-Si₃N₄(0001) with 6.0 NH₂ and 6.0 NH per nm²"], "about": "Plane-wave PAW DFT on slabs in VASP 6.6.1, with no zero-point terms. A learned potential proposed the structures, r²SCAN+rVV10 converged them, and any other method is a single point on those. This sort of step missed our check against measurements. Against 4 measured apparent activation energies, of silanes with silica's OH and of water with Al–CH₃, with zero-point terms added, r²SCAN+rVV10 was off by 0.27 eV on average (31% of their mean size), and too low in 2. On the same structures the error was 0.26 eV (30%) in HSE06-D3(BJ), 0.28 eV (33%) in rev-vdW-DF2, 0.48 eV (56%) in RPBE. Of 5 differences over 0.3 eV between those cases, r²SCAN+rVV10 had the right sign in 3, and was off by 0.45 eV (55%) on average. One reference was measured in supercritical CO₂, and one is our slope through two measured rates. No barrier of a metal precursor, or on a nitride, was checked. As a rough test of energies, one molecule's ligand exchanges in r²SCAN+rVV10 released this share of a whole cycle's measured heat, which includes the film's condensation: 72% for Al₂O₃. These checks, and any counts of repeated searches, are from calculations in our DFT code, another code. On our DFT code's structures for 81 cases, VASP's barriers and energies differed from that code's by a mean 0.016 eV in r²SCAN+rVV10 (1.4% of their mean size), by 0.009 eV or less in HSE06-D3(BJ) and RPBE (under 1%), and by 0.031 eV in rev-vdW-DF2 (3%). In the 38 quickest of 64 cases that were repeated whole, r²SCAN+rVV10's values differed by a median 0.013 eV (1%). But three of those searches ended with another path or site, and had values up to fourfold, or 1.5 eV, apart. RPBE has no dispersion term, so can put a state that dispersion binds, as it does a large adsorbed molecule, far too high. The methods' agreement is therefore also counted without it. A value “on a cluster” is a hybrid's on the slab, corrected to the named method on a cluster that is cut from it, and so isn't independent of that hybrid's."}], "members": [{"member": "Si(100)-(2×1), with one H on each dimer atom", "r²SCAN+rVV10": 0.38, "HSE06-D3(BJ)": 0.4, "rev-vdW-DF2": 0.33, "RPBE": 0.47, "ωB97M-V on a cluster": 0.63}, {"member": "amorphous InGaZnO₄ with 6.9 OH per nm²", "note": "A path with no barrier was found."}, {"member": "hydroxylated α-Al₂O₃(0001), with 15.3 bridging OH per nm²", "note": "Its own record lists a doubt.", "r²SCAN+rVV10": 0.7, "HSE06-D3(BJ)": 0.78, "rev-vdW-DF2": 0.7, "RPBE": 1.13}, {"member": "α-cristobalite SiO₂(101) with 4.9 single silanols per nm²", "note": "Its own record lists a doubt.", "r²SCAN+rVV10": 0.04, "HSE06-D3(BJ)": 0.17, "rev-vdW-DF2": 0.08, "RPBE": 0.27, "ωB97M-V on a cluster": 0.21}, {"member": "β-Si₃N₄(0001) with 6.0 NH₂ and 6.0 NH per nm²", "r²SCAN+rVV10": 0.77, "HSE06-D3(BJ)": 0.81, "rev-vdW-DF2": 0.79, "RPBE": 1.4, "ωB97M-V on a cluster": 0.92}], "agreement": {"margin": 0.03, "all methods but RPBE and ωB97M-V on a cluster": {"on_each_member's_sign": {"agree": 4, "disagree": 0}, "on_each_pair's_order": {"agree": 5, "disagree": 0, "too_close_to_tell": 1}}, "all methods": {"on_each_member's_sign": {"agree": 4, "disagree": 0}, "on_each_pair's_order": {"agree": 5, "disagree": 0, "too_close_to_tell": 1}}, "HSE06-D3(BJ) against r²SCAN+rVV10": {"on_each_member's_sign": {"agree": 4, "disagree": 0}, "on_each_pair's_order": {"agree": 5, "disagree": 0, "too_close_to_tell": 1}, "mean_difference": 0.0675, "mean_absolute_difference_as_percent_of_the_mean_size": 14.3, "mean_absolute_difference_in_changes_between_members_as_percent_of_their_mean_size": 14.7}, "rev-vdW-DF2 against r²SCAN+rVV10": {"on_each_member's_sign": {"agree": 4, "disagree": 0}, "on_each_pair's_order": {"agree": 6, "disagree": 0}, "mean_difference": 0.0025, "mean_absolute_difference_as_percent_of_the_mean_size": 5.8, "mean_absolute_difference_in_changes_between_members_as_percent_of_their_mean_size": 11.6}, "RPBE against r²SCAN+rVV10": {"on_each_member's_sign": {"agree": 4, "disagree": 0}, "on_each_pair's_order": {"agree": 6, "disagree": 0}, "mean_difference": 0.345, "mean_absolute_difference_as_percent_of_the_mean_size": 73.0, "mean_absolute_difference_in_changes_between_members_as_percent_of_their_mean_size": 72.5}, "ωB97M-V on a cluster against r²SCAN+rVV10": {"on_each_member's_sign": {"agree": 3, "disagree": 0}, "on_each_pair's_order": {"agree": 3, "disagree": 0}, "mean_difference": 0.19, "mean_absolute_difference_as_percent_of_the_mean_size": 47.9, "mean_absolute_difference_in_changes_between_members_as_percent_of_their_mean_size": 13.7}}}, {"quantity": "the largest rise on the whole way from the reactants to the products, any desorption included, in eV", "methods_and_checks": [{"for": ["Si(100)-(2×1), with one H on each dimer atom"], "about": "Plane-wave PAW DFT on slabs in VASP 6.6.1, with no zero-point terms. A learned potential proposed the structures, r²SCAN+rVV10 converged them, and any other method is a single point on those. This sort of step hasn't been checked against measurements. Where 17 of our saddles' energies from the gas were set against experiments, mostly for small molecules on silicon and metals, r²SCAN+rVV10 was off by 0.38 eV on average (70% of their mean size), and too low in 16. On the same structures the error was 0.30 eV (55%) in rev-vdW-DF2, 0.28 eV (51%) in RPBE. These checks, and any counts of repeated searches, are from calculations in our DFT code, another code. On our DFT code's structures for 81 cases, VASP's barriers and energies differed from that code's by a mean 0.016 eV in r²SCAN+rVV10 (1.4% of their mean size), by 0.009 eV or less in HSE06-D3(BJ) and RPBE (under 1%), and by 0.031 eV in rev-vdW-DF2 (3%). In the 38 quickest of 64 cases that were repeated whole, r²SCAN+rVV10's values differed by a median 0.013 eV (1%). But three of those searches ended with another path or site, and had values up to fourfold, or 1.5 eV, apart. RPBE has no dispersion term, so can put a state that dispersion binds, as it does a large adsorbed molecule, far too high. The methods' agreement is therefore also counted without it. A value “on a cluster” is a hybrid's on the slab, corrected to the named method on a cluster that is cut from it, and so isn't independent of that hybrid's."}, {"for": ["amorphous InGaZnO₄ with 6.9 OH per nm²", "hydroxylated α-Al₂O₃(0001), with 15.3 bridging OH per nm²"], "about": "Plane-wave PAW DFT on slabs in VASP 6.6.1, with no zero-point terms. A learned potential proposed the structures, r²SCAN+rVV10 converged them, and any other method is a single point on those. This sort of step missed our check against measurements. Against 4 measured apparent activation energies, of silanes with silica's OH and of water with Al–CH₃, with zero-point terms added, r²SCAN+rVV10 was off by 0.27 eV on average (31% of their mean size), and too low in 2. On the same structures the error was 0.26 eV (30%) in HSE06-D3(BJ), 0.28 eV (33%) in rev-vdW-DF2, 0.48 eV (56%) in RPBE. Of 5 differences over 0.3 eV between those cases, r²SCAN+rVV10 had the right sign in 3, and was off by 0.45 eV (55%) on average. One reference was measured in supercritical CO₂, and one is our slope through two measured rates. No barrier of a metal precursor, or on a nitride, was checked. As a rough test of energies, one molecule's ligand exchanges in r²SCAN+rVV10 released this share of a whole cycle's measured heat, which includes the film's condensation: 72% for Al₂O₃. These checks, and any counts of repeated searches, are from calculations in our DFT code, another code. On our DFT code's structures for 81 cases, VASP's barriers and energies differed from that code's by a mean 0.016 eV in r²SCAN+rVV10 (1.4% of their mean size), by 0.009 eV or less in HSE06-D3(BJ) and RPBE (under 1%), and by 0.031 eV in rev-vdW-DF2 (3%). In the 38 quickest of 64 cases that were repeated whole, r²SCAN+rVV10's values differed by a median 0.013 eV (1%). But three of those searches ended with another path or site, and had values up to fourfold, or 1.5 eV, apart. RPBE has no dispersion term, so can put a state that dispersion binds, as it does a large adsorbed molecule, far too high. The methods' agreement is therefore also counted without it."}, {"for": ["α-cristobalite SiO₂(101) with 4.9 single silanols per nm²", "β-Si₃N₄(0001) with 6.0 NH₂ and 6.0 NH per nm²"], "about": "Plane-wave PAW DFT on slabs in VASP 6.6.1, with no zero-point terms. A learned potential proposed the structures, r²SCAN+rVV10 converged them, and any other method is a single point on those. This sort of step missed our check against measurements. Against 4 measured apparent activation energies, of silanes with silica's OH and of water with Al–CH₃, with zero-point terms added, r²SCAN+rVV10 was off by 0.27 eV on average (31% of their mean size), and too low in 2. On the same structures the error was 0.26 eV (30%) in HSE06-D3(BJ), 0.28 eV (33%) in rev-vdW-DF2, 0.48 eV (56%) in RPBE. Of 5 differences over 0.3 eV between those cases, r²SCAN+rVV10 had the right sign in 3, and was off by 0.45 eV (55%) on average. One reference was measured in supercritical CO₂, and one is our slope through two measured rates. No barrier of a metal precursor, or on a nitride, was checked. As a rough test of energies, one molecule's ligand exchanges in r²SCAN+rVV10 released this share of a whole cycle's measured heat, which includes the film's condensation: 72% for Al₂O₃. These checks, and any counts of repeated searches, are from calculations in our DFT code, another code. On our DFT code's structures for 81 cases, VASP's barriers and energies differed from that code's by a mean 0.016 eV in r²SCAN+rVV10 (1.4% of their mean size), by 0.009 eV or less in HSE06-D3(BJ) and RPBE (under 1%), and by 0.031 eV in rev-vdW-DF2 (3%). In the 38 quickest of 64 cases that were repeated whole, r²SCAN+rVV10's values differed by a median 0.013 eV (1%). But three of those searches ended with another path or site, and had values up to fourfold, or 1.5 eV, apart. RPBE has no dispersion term, so can put a state that dispersion binds, as it does a large adsorbed molecule, far too high. The methods' agreement is therefore also counted without it. A value “on a cluster” is a hybrid's on the slab, corrected to the named method on a cluster that is cut from it, and so isn't independent of that hybrid's."}], "members": [{"member": "Si(100)-(2×1), with one H on each dimer atom", "r²SCAN+rVV10": 0.38, "HSE06-D3(BJ)": 0.4, "rev-vdW-DF2": 0.33, "RPBE": 1.0, "ωB97M-V on a cluster": 0.63}, {"member": "amorphous InGaZnO₄ with 6.9 OH per nm²", "note": "A path with no barrier was found. The rise from the adsorbed complex is unknown."}, {"member": "hydroxylated α-Al₂O₃(0001), with 15.3 bridging OH per nm²", "note": "Its own record lists a doubt.", "r²SCAN+rVV10": 0.7, "HSE06-D3(BJ)": 0.78, "rev-vdW-DF2": 0.7, "RPBE": 1.58}, {"member": "α-cristobalite SiO₂(101) with 4.9 single silanols per nm²", "note": "Its own record lists a doubt.", "r²SCAN+rVV10": 0.63, "HSE06-D3(BJ)": 0.43, "rev-vdW-DF2": 0.52, "RPBE": 0.27, "ωB97M-V on a cluster": 0.49}, {"member": "β-Si₃N₄(0001) with 6.0 NH₂ and 6.0 NH per nm²", "r²SCAN+rVV10": 0.77, "HSE06-D3(BJ)": 0.81, "rev-vdW-DF2": 0.79, "RPBE": 1.74, "ωB97M-V on a cluster": 0.92}], "agreement": {"margin": 0.03, "all methods but RPBE and ωB97M-V on a cluster": {"on_each_member's_sign": {"agree": 4, "disagree": 0}, "on_each_pair's_order": {"agree": 4, "disagree": 0, "too_close_to_tell": 2}}, "all methods": {"on_each_member's_sign": {"agree": 4, "disagree": 0}, "on_each_pair's_order": {"agree": 4, "disagree": 1, "too_close_to_tell": 1}}, "HSE06-D3(BJ) against r²SCAN+rVV10": {"on_each_member's_sign": {"agree": 4, "disagree": 0}, "on_each_pair's_order": {"agree": 4, "disagree": 0, "too_close_to_tell": 2}, "mean_difference": -0.015, "mean_absolute_difference_as_percent_of_the_mean_size": 13.7, "mean_absolute_difference_in_changes_between_members_as_percent_of_their_mean_size": 69.4}, "rev-vdW-DF2 against r²SCAN+rVV10": {"on_each_member's_sign": {"agree": 4, "disagree": 0}, "on_each_pair's_order": {"agree": 6, "disagree": 0}, "mean_difference": -0.035, "mean_absolute_difference_as_percent_of_the_mean_size": 7.3, "mean_absolute_difference_in_changes_between_members_as_percent_of_their_mean_size": 35.5}, "RPBE against r²SCAN+rVV10": {"on_each_member's_sign": {"agree": 4, "disagree": 0}, "on_each_pair's_order": {"agree": 5, "disagree": 1}, "mean_difference": 0.528, "mean_absolute_difference_as_percent_of_the_mean_size": 114.1, "mean_absolute_difference_in_changes_between_members_as_percent_of_their_mean_size": 342.7}, "ωB97M-V on a cluster against r²SCAN+rVV10": {"on_each_member's_sign": {"agree": 3, "disagree": 0}, "on_each_pair's_order": {"agree": 2, "disagree": 1}, "mean_difference": 0.0867, "mean_absolute_difference_as_percent_of_the_mean_size": 30.3, "mean_absolute_difference_in_changes_between_members_as_percent_of_their_mean_size": 100.0}}}, {"quantity": "the saddle's energy from the gas, in eV", "methods_and_checks": [{"for": ["Si(100)-(2×1), with one H on each dimer atom"], "about": "Plane-wave PAW DFT on slabs in VASP 6.6.1, with no zero-point terms. A learned potential proposed the structures, r²SCAN+rVV10 converged them, and any other method is a single point on those. This sort of step hasn't been checked against measurements. Where 17 of our saddles' energies from the gas were set against experiments, mostly for small molecules on silicon and metals, r²SCAN+rVV10 was off by 0.38 eV on average (70% of their mean size), and too low in 16. On the same structures the error was 0.30 eV (55%) in rev-vdW-DF2, 0.28 eV (51%) in RPBE. These checks, and any counts of repeated searches, are from calculations in our DFT code, another code. On our DFT code's structures for 81 cases, VASP's barriers and energies differed from that code's by a mean 0.016 eV in r²SCAN+rVV10 (1.4% of their mean size), by 0.009 eV or less in HSE06-D3(BJ) and RPBE (under 1%), and by 0.031 eV in rev-vdW-DF2 (3%). In the 38 quickest of 64 cases that were repeated whole, r²SCAN+rVV10's values differed by a median 0.013 eV (1%). But three of those searches ended with another path or site, and had values up to fourfold, or 1.5 eV, apart. RPBE has no dispersion term, so can put a state that dispersion binds, as it does a large adsorbed molecule, far too high. The methods' agreement is therefore also counted without it. A value “on a cluster” is a hybrid's on the slab, corrected to the named method on a cluster that is cut from it, and so isn't independent of that hybrid's."}, {"for": ["amorphous InGaZnO₄ with 6.9 OH per nm²", "hydroxylated α-Al₂O₃(0001), with 15.3 bridging OH per nm²"], "about": "Plane-wave PAW DFT on slabs in VASP 6.6.1, with no zero-point terms. A learned potential proposed the structures, r²SCAN+rVV10 converged them, and any other method is a single point on those. This sort of step missed our check against measurements. Against 4 measured apparent activation energies, of silanes with silica's OH and of water with Al–CH₃, with zero-point terms added, r²SCAN+rVV10 was off by 0.27 eV on average (31% of their mean size), and too low in 2. On the same structures the error was 0.26 eV (30%) in HSE06-D3(BJ), 0.28 eV (33%) in rev-vdW-DF2, 0.48 eV (56%) in RPBE. Of 5 differences over 0.3 eV between those cases, r²SCAN+rVV10 had the right sign in 3, and was off by 0.45 eV (55%) on average. One reference was measured in supercritical CO₂, and one is our slope through two measured rates. No barrier of a metal precursor, or on a nitride, was checked. As a rough test of energies, one molecule's ligand exchanges in r²SCAN+rVV10 released this share of a whole cycle's measured heat, which includes the film's condensation: 72% for Al₂O₃. These checks, and any counts of repeated searches, are from calculations in our DFT code, another code. On our DFT code's structures for 81 cases, VASP's barriers and energies differed from that code's by a mean 0.016 eV in r²SCAN+rVV10 (1.4% of their mean size), by 0.009 eV or less in HSE06-D3(BJ) and RPBE (under 1%), and by 0.031 eV in rev-vdW-DF2 (3%). In the 38 quickest of 64 cases that were repeated whole, r²SCAN+rVV10's values differed by a median 0.013 eV (1%). But three of those searches ended with another path or site, and had values up to fourfold, or 1.5 eV, apart. RPBE has no dispersion term, so can put a state that dispersion binds, as it does a large adsorbed molecule, far too high. The methods' agreement is therefore also counted without it."}, {"for": ["α-cristobalite SiO₂(101) with 4.9 single silanols per nm²", "β-Si₃N₄(0001) with 6.0 NH₂ and 6.0 NH per nm²"], "about": "Plane-wave PAW DFT on slabs in VASP 6.6.1, with no zero-point terms. A learned potential proposed the structures, r²SCAN+rVV10 converged them, and any other method is a single point on those. This sort of step missed our check against measurements. Against 4 measured apparent activation energies, of silanes with silica's OH and of water with Al–CH₃, with zero-point terms added, r²SCAN+rVV10 was off by 0.27 eV on average (31% of their mean size), and too low in 2. On the same structures the error was 0.26 eV (30%) in HSE06-D3(BJ), 0.28 eV (33%) in rev-vdW-DF2, 0.48 eV (56%) in RPBE. Of 5 differences over 0.3 eV between those cases, r²SCAN+rVV10 had the right sign in 3, and was off by 0.45 eV (55%) on average. One reference was measured in supercritical CO₂, and one is our slope through two measured rates. No barrier of a metal precursor, or on a nitride, was checked. As a rough test of energies, one molecule's ligand exchanges in r²SCAN+rVV10 released this share of a whole cycle's measured heat, which includes the film's condensation: 72% for Al₂O₃. These checks, and any counts of repeated searches, are from calculations in our DFT code, another code. On our DFT code's structures for 81 cases, VASP's barriers and energies differed from that code's by a mean 0.016 eV in r²SCAN+rVV10 (1.4% of their mean size), by 0.009 eV or less in HSE06-D3(BJ) and RPBE (under 1%), and by 0.031 eV in rev-vdW-DF2 (3%). In the 38 quickest of 64 cases that were repeated whole, r²SCAN+rVV10's values differed by a median 0.013 eV (1%). But three of those searches ended with another path or site, and had values up to fourfold, or 1.5 eV, apart. RPBE has no dispersion term, so can put a state that dispersion binds, as it does a large adsorbed molecule, far too high. The methods' agreement is therefore also counted without it. A value “on a cluster” is a hybrid's on the slab, corrected to the named method on a cluster that is cut from it, and so isn't independent of that hybrid's."}], "members": [{"member": "Si(100)-(2×1), with one H on each dimer atom", "r²SCAN+rVV10": -0.23, "HSE06-D3(BJ)": -0.34, "rev-vdW-DF2": -0.28, "RPBE": 1.0, "ωB97M-V on a cluster": -0.08}, {"member": "amorphous InGaZnO₄ with 6.9 OH per nm²", "note": "A path with no barrier was found."}, {"member": "hydroxylated α-Al₂O₃(0001), with 15.3 bridging OH per nm²", "note": "Its own record lists a doubt.", "r²SCAN+rVV10": -0.45, "HSE06-D3(BJ)": -0.46, "rev-vdW-DF2": -0.36, "RPBE": 1.58}, {"member": "α-cristobalite SiO₂(101) with 4.9 single silanols per nm²", "note": "Its own record lists a doubt.", "r²SCAN+rVV10": -1.31, "HSE06-D3(BJ)": -1.25, "rev-vdW-DF2": -1.25, "RPBE": 0.04, "ωB97M-V on a cluster": -1.22}, {"member": "β-Si₃N₄(0001) with 6.0 NH₂ and 6.0 NH per nm²", "r²SCAN+rVV10": 0.02, "HSE06-D3(BJ)": 0.02, "rev-vdW-DF2": 0.12, "RPBE": 1.74, "ωB97M-V on a cluster": 0.14}], "agreement": {"margin": 0.03, "all methods but RPBE and ωB97M-V on a cluster": {"on_each_member's_sign": {"agree": 3, "disagree": 0, "too_close_to_tell": 1}, "on_each_pair's_order": {"agree": 6, "disagree": 0}}, "all methods": {"on_each_member's_sign": {"agree": 0, "disagree": 3, "too_close_to_tell": 1}, "on_each_pair's_order": {"agree": 5, "disagree": 1}}, "HSE06-D3(BJ) against r²SCAN+rVV10": {"on_each_member's_sign": {"agree": 3, "disagree": 0, "too_close_to_tell": 1}, "on_each_pair's_order": {"agree": 6, "disagree": 0}, "mean_difference": -0.015, "mean_absolute_difference_as_percent_of_the_mean_size": 9.0, "mean_absolute_difference_in_changes_between_members_as_percent_of_their_mean_size": 12.4}, "rev-vdW-DF2 against r²SCAN+rVV10": {"on_each_member's_sign": {"agree": 3, "disagree": 0, "too_close_to_tell": 1}, "on_each_pair's_order": {"agree": 6, "disagree": 0}, "mean_difference": 0.05, "mean_absolute_difference_as_percent_of_the_mean_size": 14.9, "mean_absolute_difference_in_changes_between_members_as_percent_of_their_mean_size": 11.4}, "RPBE against r²SCAN+rVV10": {"on_each_member's_sign": {"agree": 0, "disagree": 3, "too_close_to_tell": 1}, "on_each_pair's_order": {"agree": 5, "disagree": 1}, "mean_difference": 1.58, "mean_absolute_difference_as_percent_of_the_mean_size": 314.9, "mean_absolute_difference_in_changes_between_members_as_percent_of_their_mean_size": 65.8}, "ωB97M-V on a cluster against r²SCAN+rVV10": {"on_each_member's_sign": {"agree": 2, "disagree": 0, "too_close_to_tell": 1}, "on_each_pair's_order": {"agree": 3, "disagree": 0}, "mean_difference": 0.12, "mean_absolute_difference_as_percent_of_the_mean_size": 23.1, "mean_absolute_difference_in_changes_between_members_as_percent_of_their_mean_size": 4.5}}}, {"quantity": "the adsorption energy, in eV", "methods_and_checks": [{"for": ["Si(100)-(2×1), with one H on each dimer atom"], "about": "Plane-wave PAW DFT on slabs in VASP 6.6.1, with no zero-point terms. A learned potential proposed the structures, r²SCAN+rVV10 converged them, and any other method is a single point on those. This sort of step hasn't been checked against measurements. Where 17 of our saddles' energies from the gas were set against experiments, mostly for small molecules on silicon and metals, r²SCAN+rVV10 was off by 0.38 eV on average (70% of their mean size), and too low in 16. On the same structures the error was 0.30 eV (55%) in rev-vdW-DF2, 0.28 eV (51%) in RPBE. These checks, and any counts of repeated searches, are from calculations in our DFT code, another code. On our DFT code's structures for 81 cases, VASP's barriers and energies differed from that code's by a mean 0.016 eV in r²SCAN+rVV10 (1.4% of their mean size), by 0.009 eV or less in HSE06-D3(BJ) and RPBE (under 1%), and by 0.031 eV in rev-vdW-DF2 (3%). In the 38 quickest of 64 cases that were repeated whole, r²SCAN+rVV10's values differed by a median 0.013 eV (1%). But three of those searches ended with another path or site, and had values up to fourfold, or 1.5 eV, apart. RPBE has no dispersion term, so can put a state that dispersion binds, as it does a large adsorbed molecule, far too high. The methods' agreement is therefore also counted without it. A value “on a cluster” is a hybrid's on the slab, corrected to the named method on a cluster that is cut from it, and so isn't independent of that hybrid's."}, {"for": ["amorphous InGaZnO₄ with 6.9 OH per nm²", "hydroxylated α-Al₂O₃(0001), with 15.3 bridging OH per nm²"], "about": "Plane-wave PAW DFT on slabs in VASP 6.6.1, with no zero-point terms. A learned potential proposed the structures, r²SCAN+rVV10 converged them, and any other method is a single point on those. This sort of step missed our check against measurements. Against 4 measured apparent activation energies, of silanes with silica's OH and of water with Al–CH₃, with zero-point terms added, r²SCAN+rVV10 was off by 0.27 eV on average (31% of their mean size), and too low in 2. On the same structures the error was 0.26 eV (30%) in HSE06-D3(BJ), 0.28 eV (33%) in rev-vdW-DF2, 0.48 eV (56%) in RPBE. Of 5 differences over 0.3 eV between those cases, r²SCAN+rVV10 had the right sign in 3, and was off by 0.45 eV (55%) on average. One reference was measured in supercritical CO₂, and one is our slope through two measured rates. No barrier of a metal precursor, or on a nitride, was checked. As a rough test of energies, one molecule's ligand exchanges in r²SCAN+rVV10 released this share of a whole cycle's measured heat, which includes the film's condensation: 72% for Al₂O₃. These checks, and any counts of repeated searches, are from calculations in our DFT code, another code. On our DFT code's structures for 81 cases, VASP's barriers and energies differed from that code's by a mean 0.016 eV in r²SCAN+rVV10 (1.4% of their mean size), by 0.009 eV or less in HSE06-D3(BJ) and RPBE (under 1%), and by 0.031 eV in rev-vdW-DF2 (3%). In the 38 quickest of 64 cases that were repeated whole, r²SCAN+rVV10's values differed by a median 0.013 eV (1%). But three of those searches ended with another path or site, and had values up to fourfold, or 1.5 eV, apart. RPBE has no dispersion term, so can put a state that dispersion binds, as it does a large adsorbed molecule, far too high. The methods' agreement is therefore also counted without it."}, {"for": ["α-cristobalite SiO₂(101) with 4.9 single silanols per nm²", "β-Si₃N₄(0001) with 6.0 NH₂ and 6.0 NH per nm²"], "about": "Plane-wave PAW DFT on slabs in VASP 6.6.1, with no zero-point terms. A learned potential proposed the structures, r²SCAN+rVV10 converged them, and any other method is a single point on those. This sort of step missed our check against measurements. Against 4 measured apparent activation energies, of silanes with silica's OH and of water with Al–CH₃, with zero-point terms added, r²SCAN+rVV10 was off by 0.27 eV on average (31% of their mean size), and too low in 2. On the same structures the error was 0.26 eV (30%) in HSE06-D3(BJ), 0.28 eV (33%) in rev-vdW-DF2, 0.48 eV (56%) in RPBE. Of 5 differences over 0.3 eV between those cases, r²SCAN+rVV10 had the right sign in 3, and was off by 0.45 eV (55%) on average. One reference was measured in supercritical CO₂, and one is our slope through two measured rates. No barrier of a metal precursor, or on a nitride, was checked. As a rough test of energies, one molecule's ligand exchanges in r²SCAN+rVV10 released this share of a whole cycle's measured heat, which includes the film's condensation: 72% for Al₂O₃. These checks, and any counts of repeated searches, are from calculations in our DFT code, another code. On our DFT code's structures for 81 cases, VASP's barriers and energies differed from that code's by a mean 0.016 eV in r²SCAN+rVV10 (1.4% of their mean size), by 0.009 eV or less in HSE06-D3(BJ) and RPBE (under 1%), and by 0.031 eV in rev-vdW-DF2 (3%). In the 38 quickest of 64 cases that were repeated whole, r²SCAN+rVV10's values differed by a median 0.013 eV (1%). But three of those searches ended with another path or site, and had values up to fourfold, or 1.5 eV, apart. RPBE has no dispersion term, so can put a state that dispersion binds, as it does a large adsorbed molecule, far too high. The methods' agreement is therefore also counted without it. A value “on a cluster” is a hybrid's on the slab, corrected to the named method on a cluster that is cut from it, and so isn't independent of that hybrid's."}], "members": [{"member": "Si(100)-(2×1), with one H on each dimer atom", "r²SCAN+rVV10": -0.61, "HSE06-D3(BJ)": -0.75, "rev-vdW-DF2": -0.61, "RPBE": 0.52, "ωB97M-V on a cluster": -0.71}, {"member": "amorphous InGaZnO₄ with 6.9 OH per nm²", "note": "It lies at whichever site of one amorphous patch its own search chose, so a difference from another member can be that of their sites.", "r²SCAN+rVV10": -1.82, "HSE06-D3(BJ)": -1.83, "rev-vdW-DF2": -1.69, "RPBE": 0.18}, {"member": "hydroxylated α-Al₂O₃(0001), with 15.3 bridging OH per nm²", "note": "Its own record lists a doubt.", "r²SCAN+rVV10": -1.15, "HSE06-D3(BJ)": -1.24, "rev-vdW-DF2": -1.06, "RPBE": 0.45}, {"member": "α-cristobalite SiO₂(101) with 4.9 single silanols per nm²", "note": "Its own record lists a doubt.", "r²SCAN+rVV10": -1.35, "HSE06-D3(BJ)": -1.42, "rev-vdW-DF2": -1.33, "RPBE": -0.23, "ωB97M-V on a cluster": -1.42}, {"member": "β-Si₃N₄(0001) with 6.0 NH₂ and 6.0 NH per nm²", "r²SCAN+rVV10": -0.75, "HSE06-D3(BJ)": -0.79, "rev-vdW-DF2": -0.67, "RPBE": 0.34, "ωB97M-V on a cluster": -0.78}], "agreement": {"margin": 0.03, "all methods but RPBE and ωB97M-V on a cluster": {"on_each_member's_sign": {"agree": 5, "disagree": 0}, "on_each_pair's_order": {"agree": 10, "disagree": 0}}, "all methods": {"on_each_member's_sign": {"agree": 1, "disagree": 4}, "on_each_pair's_order": {"agree": 8, "disagree": 2}}, "HSE06-D3(BJ) against r²SCAN+rVV10": {"on_each_member's_sign": {"agree": 5, "disagree": 0}, "on_each_pair's_order": {"agree": 10, "disagree": 0}, "mean_difference": -0.07, "mean_absolute_difference_as_percent_of_the_mean_size": 6.2, "mean_absolute_difference_in_changes_between_members_as_percent_of_their_mean_size": 10.3}, "rev-vdW-DF2 against r²SCAN+rVV10": {"on_each_member's_sign": {"agree": 5, "disagree": 0}, "on_each_pair's_order": {"agree": 10, "disagree": 0}, "mean_difference": 0.064, "mean_absolute_difference_as_percent_of_the_mean_size": 5.6, "mean_absolute_difference_in_changes_between_members_as_percent_of_their_mean_size": 10.9}, "RPBE against r²SCAN+rVV10": {"on_each_member's_sign": {"agree": 1, "disagree": 4}, "on_each_pair's_order": {"agree": 8, "disagree": 2}, "mean_difference": 1.39, "mean_absolute_difference_as_percent_of_the_mean_size": 122.2, "mean_absolute_difference_in_changes_between_members_as_percent_of_their_mean_size": 76.2}, "ωB97M-V on a cluster against r²SCAN+rVV10": {"on_each_member's_sign": {"agree": 3, "disagree": 0}, "on_each_pair's_order": {"agree": 3, "disagree": 0}, "mean_difference": -0.0667, "mean_absolute_difference_as_percent_of_the_mean_size": 7.4, "mean_absolute_difference_in_changes_between_members_as_percent_of_their_mean_size": 9.5}}}, {"quantity": "the reaction energy, in eV", "methods_and_checks": [{"for": ["Si(100)-(2×1), with one H on each dimer atom"], "about": "Plane-wave PAW DFT on slabs in VASP 6.6.1, with no zero-point terms. A learned potential proposed the structures, r²SCAN+rVV10 converged them, and any other method is a single point on those. This sort of step hasn't been checked against measurements. Where 17 of our saddles' energies from the gas were set against experiments, mostly for small molecules on silicon and metals, r²SCAN+rVV10 was off by 0.38 eV on average (70% of their mean size), and too low in 16. On the same structures the error was 0.30 eV (55%) in rev-vdW-DF2, 0.28 eV (51%) in RPBE. These checks, and any counts of repeated searches, are from calculations in our DFT code, another code. On our DFT code's structures for 81 cases, VASP's barriers and energies differed from that code's by a mean 0.016 eV in r²SCAN+rVV10 (1.4% of their mean size), by 0.009 eV or less in HSE06-D3(BJ) and RPBE (under 1%), and by 0.031 eV in rev-vdW-DF2 (3%). In the 38 quickest of 64 cases that were repeated whole, r²SCAN+rVV10's values differed by a median 0.013 eV (1%). But three of those searches ended with another path or site, and had values up to fourfold, or 1.5 eV, apart. RPBE has no dispersion term, so can put a state that dispersion binds, as it does a large adsorbed molecule, far too high. The methods' agreement is therefore also counted without it. A value “on a cluster” is a hybrid's on the slab, corrected to the named method on a cluster that is cut from it, and so isn't independent of that hybrid's."}, {"for": ["amorphous InGaZnO₄ with 6.9 OH per nm²", "hydroxylated α-Al₂O₃(0001), with 15.3 bridging OH per nm²"], "about": "Plane-wave PAW DFT on slabs in VASP 6.6.1, with no zero-point terms. A learned potential proposed the structures, r²SCAN+rVV10 converged them, and any other method is a single point on those. This sort of step missed our check against measurements. Against 4 measured apparent activation energies, of silanes with silica's OH and of water with Al–CH₃, with zero-point terms added, r²SCAN+rVV10 was off by 0.27 eV on average (31% of their mean size), and too low in 2. On the same structures the error was 0.26 eV (30%) in HSE06-D3(BJ), 0.28 eV (33%) in rev-vdW-DF2, 0.48 eV (56%) in RPBE. Of 5 differences over 0.3 eV between those cases, r²SCAN+rVV10 had the right sign in 3, and was off by 0.45 eV (55%) on average. One reference was measured in supercritical CO₂, and one is our slope through two measured rates. No barrier of a metal precursor, or on a nitride, was checked. As a rough test of energies, one molecule's ligand exchanges in r²SCAN+rVV10 released this share of a whole cycle's measured heat, which includes the film's condensation: 72% for Al₂O₃. These checks, and any counts of repeated searches, are from calculations in our DFT code, another code. On our DFT code's structures for 81 cases, VASP's barriers and energies differed from that code's by a mean 0.016 eV in r²SCAN+rVV10 (1.4% of their mean size), by 0.009 eV or less in HSE06-D3(BJ) and RPBE (under 1%), and by 0.031 eV in rev-vdW-DF2 (3%). In the 38 quickest of 64 cases that were repeated whole, r²SCAN+rVV10's values differed by a median 0.013 eV (1%). But three of those searches ended with another path or site, and had values up to fourfold, or 1.5 eV, apart. RPBE has no dispersion term, so can put a state that dispersion binds, as it does a large adsorbed molecule, far too high. The methods' agreement is therefore also counted without it."}, {"for": ["α-cristobalite SiO₂(101) with 4.9 single silanols per nm²", "β-Si₃N₄(0001) with 6.0 NH₂ and 6.0 NH per nm²"], "about": "Plane-wave PAW DFT on slabs in VASP 6.6.1, with no zero-point terms. A learned potential proposed the structures, r²SCAN+rVV10 converged them, and any other method is a single point on those. This sort of step missed our check against measurements. Against 4 measured apparent activation energies, of silanes with silica's OH and of water with Al–CH₃, with zero-point terms added, r²SCAN+rVV10 was off by 0.27 eV on average (31% of their mean size), and too low in 2. On the same structures the error was 0.26 eV (30%) in HSE06-D3(BJ), 0.28 eV (33%) in rev-vdW-DF2, 0.48 eV (56%) in RPBE. Of 5 differences over 0.3 eV between those cases, r²SCAN+rVV10 had the right sign in 3, and was off by 0.45 eV (55%) on average. One reference was measured in supercritical CO₂, and one is our slope through two measured rates. No barrier of a metal precursor, or on a nitride, was checked. As a rough test of energies, one molecule's ligand exchanges in r²SCAN+rVV10 released this share of a whole cycle's measured heat, which includes the film's condensation: 72% for Al₂O₃. These checks, and any counts of repeated searches, are from calculations in our DFT code, another code. On our DFT code's structures for 81 cases, VASP's barriers and energies differed from that code's by a mean 0.016 eV in r²SCAN+rVV10 (1.4% of their mean size), by 0.009 eV or less in HSE06-D3(BJ) and RPBE (under 1%), and by 0.031 eV in rev-vdW-DF2 (3%). In the 38 quickest of 64 cases that were repeated whole, r²SCAN+rVV10's values differed by a median 0.013 eV (1%). But three of those searches ended with another path or site, and had values up to fourfold, or 1.5 eV, apart. RPBE has no dispersion term, so can put a state that dispersion binds, as it does a large adsorbed molecule, far too high. The methods' agreement is therefore also counted without it. A value “on a cluster” is a hybrid's on the slab, corrected to the named method on a cluster that is cut from it, and so isn't independent of that hybrid's."}], "members": [{"member": "Si(100)-(2×1), with one H on each dimer atom", "r²SCAN+rVV10": -1.0, "HSE06-D3(BJ)": -1.27, "rev-vdW-DF2": -1.04, "RPBE": -0.3, "ωB97M-V on a cluster": -1.07}, {"member": "amorphous InGaZnO₄ with 6.9 OH per nm²", "note": "It lies at whichever site of one amorphous patch its own search chose, so a difference from another member can be that of their sites.", "r²SCAN+rVV10": -2.16, "HSE06-D3(BJ)": -2.01, "rev-vdW-DF2": -1.89, "RPBE": -0.75}, {"member": "hydroxylated α-Al₂O₃(0001), with 15.3 bridging OH per nm²", "note": "Its own record lists a doubt.", "r²SCAN+rVV10": -1.42, "HSE06-D3(BJ)": -1.54, "rev-vdW-DF2": -1.32, "RPBE": -0.08}, {"member": "α-cristobalite SiO₂(101) with 4.9 single silanols per nm²", "note": "Its own record lists a doubt. In RPBE another of its products lies lower.", "r²SCAN+rVV10": -1.48, "HSE06-D3(BJ)": -1.52, "rev-vdW-DF2": -1.39, "RPBE": -0.68}, {"member": "β-Si₃N₄(0001) with 6.0 NH₂ and 6.0 NH per nm²", "r²SCAN+rVV10": -0.74, "HSE06-D3(BJ)": -0.89, "rev-vdW-DF2": -0.65, "RPBE": 0.09}], "agreement": {"margin": 0.03, "all methods but RPBE and ωB97M-V on a cluster": {"on_each_member's_sign": {"agree": 5, "disagree": 0}, "on_each_pair's_order": {"agree": 9, "disagree": 0, "too_close_to_tell": 1}}, "all methods": {"on_each_member's_sign": {"agree": 4, "disagree": 1}, "on_each_pair's_order": {"agree": 8, "disagree": 1, "too_close_to_tell": 1}}, "HSE06-D3(BJ) against r²SCAN+rVV10": {"on_each_member's_sign": {"agree": 5, "disagree": 0}, "on_each_pair's_order": {"agree": 9, "disagree": 0, "too_close_to_tell": 1}, "mean_difference": -0.086, "mean_absolute_difference_as_percent_of_the_mean_size": 10.7, "mean_absolute_difference_in_changes_between_members_as_percent_of_their_mean_size": 28.6}, "rev-vdW-DF2 against r²SCAN+rVV10": {"on_each_member's_sign": {"agree": 5, "disagree": 0}, "on_each_pair's_order": {"agree": 10, "disagree": 0}, "mean_difference": 0.102, "mean_absolute_difference_as_percent_of_the_mean_size": 8.7, "mean_absolute_difference_in_changes_between_members_as_percent_of_their_mean_size": 19.0}, "RPBE against r²SCAN+rVV10": {"on_each_member's_sign": {"agree": 4, "disagree": 1}, "on_each_pair's_order": {"agree": 9, "disagree": 1}, "mean_difference": 1.02, "mean_absolute_difference_as_percent_of_the_mean_size": 74.7, "mean_absolute_difference_in_changes_between_members_as_percent_of_their_mean_size": 59.0}}}]}